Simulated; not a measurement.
{"formula": "C5H9CdClN2S3", "space_group": "P-1", "property": "spin–orbit splittings at the band edges", "method": {"name": "r²SCAN with spin–orbit coupling", "program": "dft", "known_error": "In our tests on 11 semiconductors with no atom heavier than tellurium, r²SCAN's split-off energies were typically 5% under the measured ones (in Carrier and Wei, arXiv:cond-mat/0403409), while its gaps are usually too narrow, and its spin splittings have had only one test against measurement (Sakano et al., arXiv:1205.3005)."}, "notes": ["The bands, and so the gap, were made self-consistent with spin–orbit coupling, with no atom moved.", "The crystal has an inversion, which with time reversal keeps every level twofold, so no band's spins are split.", "The remaining notes are on the crystal's structure and ground state.", "The gap in r²SCAN+rVV10 is typically 20 to 30% too narrow, by our tests."], "structure": {"cell": {"a": 7.897, "b": 8.653, "c": 8.982, "alpha": 107.05, "beta": 106.66, "gamma": 95.46}, "sites": [["N", "2i", 0.0865, 0.4947, 0.3494], ["N", "2i", 0.301, 0.8607, 0.3948], ["H", "2i", 0.0351, 0.7001, 0.0993], ["H", "2i", 0.0066, 0.2213, 0.5969], ["H", "2i", 0.0672, 0.1268, 0.9191], ["H", "2i", 0.1215, 0.062, 0.6414], ["H", "2i", 0.1521, 0.3244, 0.0806], ["H", "2i", 0.2237, 0.2134, 0.5746], ["H", "2i", 0.3792, 0.1011, 0.9008], ["H", "2i", 0.5017, 0.2989, 0.0459], ["H", "2i", 0.5108, 0.2378, 0.8404], ["Cd", "2i", 0.3543, 0.6693, 0.522], ["C", "2i", 0.0253, 0.6223, 0.6885], ["C", "2i", 0.0902, 0.2602, 0.9484], ["C", "2i", 0.1366, 0.1891, 0.6431], ["C", "2i", 0.3179, 0.9674, 0.3412], ["C", "2i", 0.4278, 0.2289, 0.9169], ["S", "2i", 0.1835, 0.7846, 0.7473], ["S", "2i", 0.2406, 0.323, 0.8517], ["S", "2i", 0.3327, 0.1139, 0.263], ["Cl", "2i", 0.4953, 0.4811, 0.6899]], "relaxed_in": "r²SCAN+rVV10", "starting_structure": "a measured one from the Crystallography Open Database"}, "values": {"r²SCAN_gap_without_the_coupling_eV": 4.19, "r²SCAN_gap_with_the_coupling_eV": 4.18, "valence_top_at": "Γ", "conduction_bottom_at": "Γ", "valence_spin_splitting_meV": 0, "valence_spin_splitting_coefficient_α_eV_Å": 0, "conduction_spin_splitting_meV": 0, "conduction_spin_splitting_coefficient_α_eV_Å": 0}, "ground_state": {"method": "r²SCAN+rVV10", "program": "dft", "energy_above_hull_meV_per_atom": 226, "magnetic_order": "none"}, "notes_on_the_results": {"notes": ["Without the coupling, neither edge is a threefold level that lies clear of the other bands, so no split-off energy is given.", "The remaining notes are on the crystal's structure and ground state.", "Its volume ends 6% smaller than in the measured structure from which it began. The calculation leaves out thermal and zero-point expansion."]}, "run_times": {"this_property": ["r²SCAN single point, 2 runs (42 atoms): 8 s (3×3×3 k-mesh) and 20 s (96 k-points) on 16 vCPUs (AMD EPYC).", "r²SCAN single point with band energies, 2 runs (42 atoms, 3×3×3 k-mesh): 10 s (bands at 7 k-points) and 28 s (bands at 76 k-points) on 16 vCPUs (AMD EPYC).", "r²SCAN+SOC single point with band energies (42 atoms, 3×3×3 k-mesh, with a search for the band edges over many further k-points): 30 s on 16 vCPUs (AMD EPYC).", "Together these used 26 vCPU-minutes."]}}